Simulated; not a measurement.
{"formula": "HoPO4", "space_group": "I4_1/amd", "property": "the optical frequencies, with the atoms that move in each", "method": {"name": "lattice dynamics at Γ, starting from the crystal as relaxed in vdW-DF3-opt2", "program": "VASP 6.6.1", "run_in": "vdW-DF3-opt2", "as_run": ["VASP calculated the vibrations at Γ from displacements in vdW-DF3-opt2, for the relaxed crystal."], "in_general": "The harmonic frequencies at the zone centre of the primitive cell are calculated in the ground state's own method and magnetic order, for a metal or an insulator. They leave out the longitudinal shift, anharmonicity and the rest of the zone, so they can't show that a crystal is stable. Against 15 or more crystals' measurements, r²SCAN's and HSE06's highest frequency was typically 2 or 3% off, more if soft. Our DFT code gives the force constants, or VASP the forces on displaced atoms, from which our own scripts take them. The scripts impose the crystal's symmetry and the acoustic sum rule, and find the modes.", "caveats": ["Our PAW files hold the 4f electrons of Ho in the core, as those of a trivalent ion, so its 4f moments and levels are left out unless a method treats that shell by name."]}, "notes": ["VASP calculated the vibrations at Γ from displacements in vdW-DF3-opt2, for the relaxed crystal."], "structure": {"origin_choice": 2, "cell": {"a": 6.866, "c": 6.018}, "sites": [["Ho", "4a", 0, 0.75, 0.125], ["P", "4b", 0, 0.25, 0.375], ["O", "16h", 0, 0.0738, 0.2138]], "relaxed_in": "vdW-DF3-opt2", "starting_structure": "a measured one from the Crystallography Open Database"}, "values": {"lowest_optical_vibration_at_Γ_in_cm⁻¹": 105, "highest_vibration_at_Γ_without_the_longitudinal_shift_in_cm⁻¹": 1032}, "notes_on_the_results": {"notes": ["Optical vibrations at Γ in cm⁻¹, each with the element that has the largest share of its kinetic energy: 105 (100% O), 129 (×2, 72% Ho), 140 (94% Ho), 180 (×2, 72% O), 200 (×2, 50% O), 225 (100% O), 265 (55% O), 299 (×2, 72% O), 303 (66% O), 309 (100% O), 332 (×2, 95% O), 397 (100% O), 468 (100% O), 492 (×2, 71% O), 539 (100% O), 550 (×2, 78% O), 610 (65% O), 632 (70% O), 954 (100% O), 961 (×2, 59% O), 968 (100% O), 990 (×2, 60% O), 1030 (56% O), 1032 (61% O). In a polar crystal these are the transverse frequencies.", "Each element's frequency in cm⁻¹, if one of its atoms moved in every primitive cell, all in step, with the other atoms held, as a root mean square over sites and directions: Ho 154, P 711 and O 579. The root mean square of all the frequencies at Γ, with the three acoustic ones as zero, is 558 cm⁻¹."]}, "run_times": {"this_calculation": ["VASP, vdW-DF3-opt2 forces in one displaced cell for Γ phonons, 8 runs (12 atoms, 4×4×4 k-mesh): 76 s to 1.9 min each on 16 vCPUs, summing to 13 min."]}}